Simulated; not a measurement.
{"formula": "Zr2FeCo", "space_group": "P4/mmm", "property": "magnetocrystalline anisotropy and orbital moments", "method": {"name": "r²SCAN with spin–orbit coupling, in the projected form, by second variation, summed by tetrahedra", "program": "dft", "known_error": "On 20 ferromagnetic metals in our tests, given their measured structures and orders, it had the measured easy direction for 16 and the anisotropy constant within a factor of two for 10, but another order can reverse its sign. r²SCAN has no unique form for spins that can tilt. On 60 random magnets with small cells, in the DFT code but with smearing, older PAW data and coarser k-meshes, the spin–orbit part in its multicollinear form, which we trust less, differed from the projected form's by a median of 21%, and had the other sign for 6. In the projected form, second variation came within 10% of self-consistent runs for 56 of the 58 of those that had both."}, "notes": ["The anisotropy is for 0 K, and includes the dipolar energy. We haven't tested the orbital moments against measurements.", "The remaining notes are on the crystal's structure and ground state.", "r²SCAN puts the magnetic metals Cr, Fe and Co too low in energy beside many of their compounds, so one that has been made can seem unstable, most of all where that element is among its competing phases.", "r²SCAN can give a metal moments that are too large, or that the real one lacks, and can choose the wrong order."], "caution": "Some of these results are doubtful; see the notes after them.", "values": {"anisotropy_constant_MJ_per_m3": -0.048, "anisotropy_energy_meV_per_magnetic_atom": -0.0097, "easy_plane_at_right_angles_to": "c", "direction_is_clear_of_the_k_point_error": false, "spin_magnetisation_T": 0.23, "orbital_moments_μB": {"spins along c": {"Zr": -0.017, "Fe": 0.028, "Co": 0.052}, "spins along a": {"Zr": -0.017, "Fe": 0.028, "Co": 0.053}}}, "structure": {"cell": {"a": 3.201, "c": 6.404}, "sites": [["Zr", "2g", 0, 0, 0.2469], ["Fe", "1c", 0.5, 0.5, 0], ["Co", "1d", 0.5, 0.5, 0.5]], "relaxed_in": "r²SCAN", "starting_structure": "a guess, made by putting other elements into a known structure and scaling its cell"}, "ground_state": {"method": "r²SCAN", "program": "dft", "energy_above_hull_meV_per_atom": 53, "magnetic_order": "ferromagnetic"}, "notes_on_the_results": {"notes": ["Spin–orbit coupling is added to the collinear state by second variation. In r²SCAN the spin moments within atomic spheres are Zr −0.39, Fe 1.53, Co 1.41 μB. The magnetic atoms are taken to be those of Fe and Co.", "The spins come out lying in the plane at right angles to c. Along c they cost 0.0097 meV per magnetic atom more, so K = −0.048 MJ/m³, to within about 0.048 from the k-points and how they are summed. K is too near its error, so which direction is easier isn't settled.", "In meV per magnetic atom, the energy along a less that along c is made of −0.0116 from spin–orbit coupling in second variation with smearing, +0.0020 from removing the smearing and −0.0001 from the dipolar fields between the atoms (without a sample's shape). Half the change in each element's spin–orbit energy is Zr +0.0023, Fe −0.0153, Co +0.0014. That splits what two elements cause together equally between them, and would add up to the first part if second order were exact.", "Orbital moments are means over a site's atoms, projected on orthogonalised (Löwdin) atomic orbitals, in second variation, and positive where parallel to the atom's spin.", "The anisotropy field 2|K|/M would be 0.52 T, but no field, magnetic hardness or energy product is given as a value, since K's sign isn't settled.", "The dipolar part is summed over the spin density of the run without spin–orbit coupling. It leaves out each atom's field on itself, taking an atom to be all the points that lie nearest to it.", "In its projected form, r²SCAN sees the spin density only along the direction that is being tested, so a tilt of the spins away from that direction has no exchange field.", "The finest k-mesh has 4,096 points. The directions' energies are summed on it by tetrahedra, which have no smearing but converge more slowly with the k-mesh. The density, the spin and orbital moments and the elements' shares have a Gaussian smearing of 0.1 eV. The PAW data and the cutoff, of 561 eV, are the defaults of the DFT code."]}, "run_times": {"this_property": ["r²SCAN single point (4 atoms, 512 k-points, spin-polarised): 11 s on 4 vCPUs (Intel Xeon).", "NumPy and SciPy, dipolar sum over the spin density: 2 s on 4 vCPUs (Intel Xeon).", "r²SCAN single point with force-theorem magnetic anisotropy, continued from the converged state (4 atoms, 512 k-points, 4,096-point k-mesh for the non-self-consistent bands, spin-polarised): 71 s on 4 vCPUs (Intel Xeon).", "Together these used 5.6 vCPU-minutes."]}}